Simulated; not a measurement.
{"formula": "LiAg3O2", "space_group": "Ibam", "property": "band gap", "method": {"name": "HSE06, without phonons or spin–orbit coupling, but for the values that name the coupling", "program": "dft", "known_error": "In our tests on 80 compounds of Cu or Ag, HSE06 missed the measured gap by 0.35 eV on average, and was usually too narrow."}, "values": {"band_gap_eV": 1.84, "gap_type": "direct", "valence_top_at": "Γ", "conduction_bottom_at": "Γ", "least_direct_gap_eV": 1.84, "band_gap_with_spin_orbit_eV": 1.83}, "structure": {"cell": {"a": 5.963, "b": 9.948, "c": 5.657}, "sites": [["Li", "4a", 0, 0, 0.25], ["Ag", "4d", 0.5, 0, 0], ["Ag", "8e", 0.25, 0.25, 0.25], ["O", "8j", 0.1808, 0.0959, 0]], "relaxed_in": "r²SCAN", "starting_structure": "a measured one from the Crystallography Open Database"}, "ground_state": {"method": "r²SCAN", "program": "dft", "energy_above_hull_meV_per_atom": 0, "band_gap_eV": 1.02, "magnetic_order": "none"}, "notes_on_the_results": {"notes": ["The gap with spin–orbit coupling is HSE06's, less the 0.01 eV that the coupling takes from the gap in r²SCAN on this structure."]}, "run_times": {"this_property": ["HSE06 single point with band energies (12 atoms, 5×5×5 k-mesh, bands at 2 k-points): 36 s on 16 vCPUs (AMD EPYC).", "r²SCAN+SOC single point with band energies (12 atoms, 72 k-points, with a search for the band edges over many further k-points): 13 s on 16 vCPUs (AMD EPYC).", "Together these used 13 vCPU-minutes.", "Of these, the runs added for a study of the band edges with spin–orbit coupling (methods run: r²SCAN+SOC) used 3.5 vCPU-minutes.", "A calculation may also rest on runs that weren't added for it."]}}